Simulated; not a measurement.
{"formula": "CaLa4Cu6S10", "space_group": "P-1", "property": "large polarons", "method": {"name": "r²SCAN, by Fröhlich's model and Feynman's solution of it, from the band masses, the Born charges and the vibrations at Γ", "program": "dft", "known_error": "In our tests on six simple semiconductors and halides, the electrons' coupling lay within 20% of the value that follows from measurements in five (listed by Devreese, arXiv:cond-mat/0004497) and was half of it in CuCl (whose measured phonon we took from memory), and holes, edges of d or f bands and compounds of Pb, Bi or Po weren't tested."}, "notes": ["Masses are in electron masses, at the polar phonons' energy from each band edge, and α is the Fröhlich coupling. The model leaves out short-range forces, which can trap a carrier whatever its α.", "Here k is in the reciprocal vectors of the cell that is given.", "The remaining notes are on the crystal's structure and ground state.", "r²SCAN puts Cu's and Ag's filled d levels too high, so such a compound's gap is typically 0.6 to 1.1 eV too narrow, and can close."], "structure": {"cell": {"a": 6.647, "b": 7.354, "c": 8.931, "alpha": 95.66, "beta": 105.8, "gamma": 90.33}, "sites": [["Ca", "1a", 0, 0, 0], ["La", "2i", 0.2265, 0.4273, 0.3314], ["La", "2i", 0.4354, 0.0902, 0.7446], ["Cu", "2i", 0.0607, 0.8335, 0.4505], ["Cu", "2i", 0.161, 0.3958, 0.9274], ["Cu", "2i", 0.2725, 0.6993, 0.8476], ["S", "2i", 0.0318, 0.9046, 0.7042], ["S", "2i", 0.1774, 0.407, 0.6723], ["S", "2i", 0.1942, 0.6781, 0.0864], ["S", "2i", 0.3786, 0.207, 0.0778], ["S", "2i", 0.4131, 0.7711, 0.4989]], "relaxed_in": "r²SCAN", "starting_structure": "a guess, made by putting other elements into another crystal's structure, and relaxing or resizing it with learned potentials"}, "values": {"electron_frohlich_coupling": null, "electron_polaron_binding_meV": null, "electron_polaron_mass_m_e": null, "hole_frohlich_coupling": 1.37, "hole_polaron_binding_meV": 44, "hole_polaron_mass_m_e": 1.1, "mean_longitudinal_polar_phonon_meV": 31}, "ground_state": {"method": "r²SCAN", "program": "dft", "energy_above_hull_meV_per_atom": 4, "magnetic_order": "none"}, "notes_on_the_results": {"notes": ["ε∞ is 8.04 and ε₀ is 17.7, and 1/ε∞ − 1/ε₀, as a mean over directions, is 0.0680. The longitudinal polar modes that screen most lie between 21 and 39 meV.", "Electrons, at a point near k = (0.14, −0.02, 0.35): the conductivity mass is 1.0, and α uses ⟨√m⟩² = 1.1. Summed over the polar modes, α is 1.53, and with a mean phonon of 31 meV the length √(ħ/2mω) is 10.5 Å. The polaron is bound by 48.3 meV, and its mass is 1.4. With the band's anisotropy, the coupling is taken to add to the polaron's mass as α = 1.69 would in a round band. By direction and band, the masses run from about 0.65 to 2.8 or more, so one mass stands for them only roughly. None of these numbers for the electrons counts as a value, since in r²SCAN another valley at the zone-boundary point k = (0.5, 0, −0.5), or a flat stretch of the band, lies within 0.05 eV of their edge, and the model leaves that out.", "Holes, at Γ: the conductivity mass is 0.81, and α uses ⟨√m⟩² = 0.92. Summed over the polar modes, α is 1.37, and with a mean phonon of 31 meV the length √(ħ/2mω) is 11.5 Å. The polaron is bound by 43.7 meV, and its mass is 1.1. With the band's anisotropy, the coupling is taken to add to the polaron's mass as α = 1.66 would in a round band. By direction and band, the masses run from about 0.39 to 2.0 or more, so one mass stands for them only roughly."]}, "run_times": {"this_property": ["r²SCAN DFPT Γ-point phonons, permittivity and Born charges with their ground state (21 atoms, 40 k-points, further k-points of its own for the field's response): 88 s on 16 vCPUs (AMD EPYC).", "r²SCAN single point with band energies, 5 runs (21 atoms, 30 k-points): from 6 s (bands at 15 k-points) to 33 s (bands at 393 k-points) on 16 vCPUs, summing to 82 s.", "r²SCAN single point with band energies (21 atoms, 30 k-points, bands at 1 k-point): 10 s on 4 vCPUs (AMD EPYC).", "Together these used 46 vCPU-minutes."]}}